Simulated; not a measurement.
{"material": "amorphous Hf₇₁Al₂₉ oxynitride with 49% N", "nominal_atomic_percent": {"Al": 11.65, "Hf": 28.51, "N": 29.32, "O": 30.52}, "how_its_cells_were_made": "The learned potential PET-MAD-S 1.6 cooled 6 melts of about 102 atoms (starting temperature 4300 to 4500 K) at 95 to 290 K/ps, with its pressure corrected to DFT's, to 45% of their starting temperature, and then to 300 K in a few ps. VASP, in r²SCAN+rVV10 without spin, then relaxed each glass's atoms and volume at 0 K. Springs kept the hot anions from pairing. So fast a quench leaves more disorder than a real glass has, and the composition may really crystallise or unmix.", "cell": "Number 4 of 6. One cell's values scatter about the glass's.", "atoms_in_the_cell": {"Al": 11, "Hf": 29, "N": 29, "O": 31}, "structure": {"method": "A learned potential's quench, last relaxed in r²SCAN+rVV10 by our DFT code.", "cubic_cell_side_angstrom": 10.84, "positions_angstrom": {"Al": [[3.32, 3.92, 1.01], [10.12, 4.04, 1.43], [6.37, 6.94, 7.69], [6.36, 7.58, 10.46], [6.65, 1.64, 9.71], [2.12, 9.94, 2.64], [5.22, 4.58, 7.69], [3.74, 2.64, 8.81], [8.7, 7.31, 5.29], [4.84, 0.01, 3.62], [9.93, 4.62, 4.7]], "Hf": [[10.25, 8.22, 2.64], [1.37, 1.84, 0.23], [2.26, 5.58, 3.49], [1.64, 4.82, 9.35], [9.65, 6.07, 10.49], [10.71, 10.76, 5.19], [4.57, 7.16, 1.98], [0.69, 2.09, 3.16], [2.34, 8.68, 5.21], [5.1, 3.57, 4.81], [7.77, 2.18, 6.52], [1.67, 7.02, 0.74], [6.75, 4.43, 10.57], [2.33, 5.08, 6.39], [4.94, 10.28, 7.96], [0.1, 7.86, 7.53], [4.1, 10.02, 0.2], [2.9, 0.94, 5.59], [3.63, 7.5, 8.2], [1.86, 10.65, 8.54], [5.86, 2.12, 2.17], [9.36, 9.16, 10.41], [7.13, 9.2, 2.65], [8.82, 0.79, 1.66], [5.3, 7.63, 5.11], [7.3, 5.5, 2.67], [9.68, 0.61, 8.57], [9.74, 4.78, 7.64], [7.9, 9.71, 6.69]], "N": [[6.44, 3.81, 3.31], [5.99, 6.07, 0.7], [9.18, 0.58, 6.47], [2.66, 3.21, 10.26], [8.5, 4.88, 1.09], [7.19, 7.76, 6.25], [0.75, 9.22, 3.78], [10.76, 6.32, 8.82], [7.06, 0.46, 2.61], [4.75, 1.71, 4.28], [1.15, 1.63, 5.02], [5.63, 8.14, 8.85], [3.54, 1.07, 7.71], [2.96, 8.67, 1.38], [3.42, 7.2, 4.05], [0.02, 9.59, 8.84], [1.54, 10.22, 6.45], [0.48, 4.94, 0.3], [9.05, 3.64, 6.04], [3.19, 10.28, 4.13], [6.19, 7.13, 3.28], [1.96, 7.21, 6.86], [3.31, 9.33, 9.06], [3.18, 5.65, 1.64], [10.64, 7.83, 0.53], [3.42, 4.25, 7.94], [3.23, 4.3, 4.77], [8.92, 9.57, 1.59], [4.89, 6.23, 6.71]], "O": [[1.34, 0.52, 1.91], [9.92, 0.83, 3.44], [0.74, 6.66, 2.62], [8.12, 7.56, 10.25], [2.63, 0.43, 10.49], [5.87, 9.55, 4.25], [5.0, 3.44, 0.91], [5.8, 8.77, 0.94], [6.37, 5.45, 8.75], [9.76, 8.84, 6.04], [10.34, 2.3, 1.13], [5.62, 0.2, 9.77], [0.74, 5.22, 5.02], [7.22, 2.26, 0.45], [4.52, 0.4, 1.82], [6.41, 0.24, 6.76], [6.06, 3.43, 6.57], [8.62, 8.41, 3.85], [8.64, 4.6, 9.3], [2.13, 3.03, 2.02], [5.53, 2.96, 9.2], [8.81, 5.9, 4.08], [8.27, 9.75, 8.56], [10.35, 3.8, 3.18], [9.64, 6.42, 6.52], [9.1, 0.4, 10.48], [0.81, 4.12, 7.61], [2.66, 6.55, 9.78], [7.96, 1.92, 8.5], [0.57, 1.47, 9.16], [4.2, 8.93, 6.45]]}}, "density": {"method": "The volume that VASP's r²SCAN+rVV10 gave after the learned potential's quench.", "known_error": "It was 4% from the measured density (root mean square) in 45 oxide glasses and dense films.", "g_per_cm3": 8.31}, "thermal_conductivity": {"method": "Calculated by the harmonic theory of Allen and Feldman, in r²SCAN+rVV10 without spin, by our plane-wave PAW DFT code. That relaxed the cell's atoms again at its volume, to 0.003 eV/Å, and found its force constants by perturbation theory, at 500 eV and Γ. They were interpolated to 4×4×4 wavevectors, with the long-ranged forces of the Born charges. A mode's diffusivity sums its couplings to the others by the heat flux, and we gave that sum's delta function a Gaussian's standard deviation of 1.3 meV, which is four spacings of the lower half of the modes. The modes have Bose–Einstein statistics, and the structure is frozen at every temperature. Anharmonicity, the long free paths of sound waves, any electrons' heat and a film's interfaces are left out.", "known_error": "It usually reads low, and it failed its check on films. For about 55 bulk oxide glasses at room temperature, it gave a median 0.8 of the measured value, and 0.65 to 1.1 for eight in ten. About a quarter of those were measured as diffusivities, which we multiplied by our own heat capacities. For 19 oxide and nitride films the median was 0.8 too, but that range was 0.5 to 1.6, and it predicted the changes between one laboratory's films no better than assuming none. In–Zn and In–Ga–Zn oxides read 0.45 to 0.75, and no oxide of Hf or Zr could be checked. Other temperatures are nearly unchecked, and the cold values can be much lower still, as Si₃N₄'s was at 100 K.", "at_300_k_w_per_m_k": 0.755, "along_x_y_and_z_at_300_k_w_per_m_k": [0.743, 0.715, 0.807], "by_temperature_w_per_m_k": {"100 K": 0.36, "150 K": 0.495, "200 K": 0.606, "250 K": 0.691, "300 K": 0.755, "400 K": 0.839, "500 K": 0.887, "600 K": 0.916}}, "dielectric_response": {"method": "Perturbation theory in r²SCAN+rVV10 by our DFT code, on a shifted 2×2×2 mesh, with the ions' part from the harmonic modes at Γ. One soft mode can dominate that part in a cell.", "known_error": "These weren't themselves checked against measurements. In 356 oxide cells both constants were a median 2% above those of a method in VASP, whose static constant erred by about 25% against measured oxides. That one was 1.6 to 1.8 times too high for five of nine films with much La or Zr, and only 0.4 to 0.6 of the four highest measured constants, those of Nb₂O₅, SrTa₂O₆, LaLuO₃ and a bismuth borate.", "electronic_dielectric_constant": 5.27, "static_dielectric_constant": 20.7, "mean_born_charges_e": {"Al": 2.97, "Hf": 4.68, "N": -3.12, "O": -2.51}}, "notes_on_the_results": {"remarks": ["1 of the 6 melts showed Bragg peaks at first, and ended amorphous only when cooled again, faster."]}, "run_times": ["r²SCAN+rVV10 relaxation, perturbation theory with a field and Allen–Feldman sums in our DFT code (100 atoms): 766 s on 16 vCPUs (AMD EPYC)."]}